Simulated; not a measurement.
{"formula": "Sr3Ga4O9", "space_group": "P-1", "property": "point defect", "of": {"defect": "Si on Ga's site", "site": ["Ga", "2i", 0.2511, 0.7496, 0.4434]}, "method": {"name": "DD-RSH-CAM supercell at one k-point, with the atoms relaxed from where r²SCAN left them after a search in PBEsol, and corrected for its size, with r²SCAN's changes of energy in a larger supercell of 256 atoms", "program": "VASP 6.6.1, with our DFT code for the band gap and the permittivities, and pydefect 0.10.1 for the correction", "known_error": "Seventeen donors' levels were 0.19 eV from measured ones on average, but the six deeper than 0.1 eV were 0.4 off and the worst 1.7; those tests had no larger supercell and no relaxation in the hybrid."}, "notes": ["Only the nearest neighbours are listed, so longer bonds may be left out. An element's sites are numbered in the order in which the structure lists them.", "The remaining notes are on the crystal's structure and ground state.", "The gap in r²SCAN is typically 20 to 30% too narrow, by our tests."], "caution": "Some of these results are doubtful; see the notes after them.", "structure": {"cell": {"a": 6.752, "b": 8.037, "c": 9.721, "alpha": 85.1, "beta": 72.56, "gamma": 74.36}, "sites": [["Sr", "2i", 0.0587, 0.0521, 0.1889], ["Sr", "2i", 0.1855, 0.5684, 0.177], ["Sr", "2i", 0.3132, 0.2148, 0.4605], ["Ga", "2i", 0.2511, 0.7496, 0.4434], ["Ga", "2i", 0.3355, 0.5515, 0.7336], ["Ga", "2i", 0.3906, 0.1709, 0.8006], ["Ga", "2i", 0.4388, 0.8055, 0.919], ["O", "2i", 0.0195, 0.8168, 0.3761], ["O", "2i", 0.206, 0.3734, 0.7632], ["O", "2i", 0.2171, 0.7409, 0.6383], ["O", "2i", 0.2425, 0.0155, 0.8984], ["O", "2i", 0.292, 0.2423, 0.2027], ["O", "2i", 0.3016, 0.6359, 0.9123], ["O", "2i", 0.377, 0.5223, 0.371], ["O", "2i", 0.4104, 0.801, 0.1143], ["O", "2i", 0.4368, 0.8973, 0.3849]], "relaxed_in": "r²SCAN", "starting_structure": "a calculated one from the Materials Project"}, "values": {"host_band_gap_eV": 6.76, "stable_charges": [1, 0], "transition_levels": [{"charges": "+1/0", "above_valence_band_eV": 6.7, "below_conduction_band_eV": 0.06, "kind": "shallow donor"}]}, "ground_state": {"method": "r²SCAN", "program": "our DFT code", "energy_above_hull_meV_per_atom": 0, "magnetic_order": "none"}, "notes_on_the_results": {"notes": ["Charges from +1 to −1 were calculated, in a supercell of 96 atoms whose images lie 11.8 Å apart. There, at one mean-value k-point, away from Γ, VASP relaxed 47 defect structures with PBEsol, and then, with r²SCAN, the best at each charge that the defect held. A relaxation stops, often at its first step in the second functional, once it is predicted to gain under 4 meV more in the first or 8 meV in the second, and that gain is counted. One that runs out of steps may have up to 50 meV left. The size correction (after Kumagai and Oba) uses a static permittivity of 8.3 to 10.1 by axis. Each of three sites of Ga had its own search through the charges. The numbers here are for the site Ga1, on which the defect costs least in r²SCAN, to within 0.05 eV, at a charge of +1. Of the four sites that Ga has, only three were calculated.", "VASP then relaxed the perfect cell and three of the defect's structures in DD-RSH-CAM, on the same lattice. The perfect cell's atoms moved by up to 0.08 Å, which gained 0.56 eV, and the defect's structures were given the same moves beforehand. The valence-band top is the perfect cell's highest level, moved by r²SCAN's step from its k-point to the true top. The gap of 6.76 eV is DD-RSH-CAM's by our DFT code on r²SCAN's structure, plus the 0.16 eV by which relaxing widened it at the cell's k-point. DD-RSH-CAM's share of exact exchange falls from 100% at short range to 32% at long range, which is the inverse of the crystal's electronic permittivity, and is half way between at 0.4 Å.", "With r²SCAN, VASP also relaxed the states that are stable or nearly so in a larger supercell, of 256 atoms whose images lie 15.7 Å apart, and corrected them likewise. That changed their energies by +0.01 eV at +1. DD-RSH-CAM wasn't run in that cell, and its energies at those charges are given the same changes.", "As the Fermi level rises through the gap, the defect's charge goes from +1 to 0. (+1/0) is shallow: no deeper state of its electron was found, and a hydrogen-like model with a calculated band mass of 0.38 free-electron masses binds it by roughly 0.06 eV. No negative state was found to be stable in the gap (though the crossing (+1/−1) lies only 0.08 eV inside the conduction band).", "Counting from the valence-band top, the study from r²SCAN's energies, in HSE06's gap of 4.6 eV, has (+1/0) shallow, about 0.06 eV from the conduction-band bottom by a hydrogen-like model.", "At a charge of +1, it has 4 O at 1.60 to 1.65 Å, where Ga had 4 O at 1.79 to 1.87 Å.", "At a charge of −1 it can rearrange, but the best such structure that was found misses being stable by 0.22 eV where it comes nearest: it has 3 O at 1.64 to 1.69 Å, where Ga had 4 O at 1.79 to 1.87 Å (of which 1 O is now 3.61 Å away), and lies 1.2 Å off the site.", "In DD-RSH-CAM some of the charge is in a band at a charge of 0, so that state is left out.", "The defect's own relaxation in DD-RSH-CAM gained 0.02 eV at +1 and 0.08 eV at −1.", "The levels on the other sites are only for information, and are from r²SCAN's energies in the first supercell, counted from HSE06's valence-band top. On Ga2 it costs 0.09 eV more in mid-gap, and has (+1/0) shallow, about 0.06 eV from the conduction-band bottom by a hydrogen-like model. On Ga3 it costs 0.24 eV more in mid-gap, and has (+1/0) shallow, about 0.06 eV from the conduction-band bottom by a hydrogen-like model.", "These further numbers aren't settled. A state at a charge of 0 isn't counted, since some of the charge is in a band. If it is counted, then by DD-RSH-CAM's own states, at +1, 0 and −1, (+1/0) lies 0.29 eV below the conduction-band bottom. The energy of so spread an electron depends on the cell. At its one k-point, the perfect crystal's lowest empty level lies 0.43 eV above the conduction-band bottom, and the electron gains up to 0.50 eV by exchange with itself.", "A shallow level's depth isn't the hybrid's own, since the model takes its mass and permittivity from the study in r²SCAN. In our tests on nine oxides of Zn, Cd or main-group metals, DD-RSH-CAM's gap was always wider than the measured one, by 0.7 eV on average. So this gap may be too wide, and levels may lie nearer one edge or both than is given."]}, "run_times": {"this_property": ["Our DFT code, r²SCAN DFPT permittivity and Born charges with their ground state (32 atoms, 24 k-points, further k-points of its own for the field's response): 49 s on 16 vCPUs (AMD EPYC).", "Our DFT code, RPA@r²SCAN dielectric matrix at one q-point with its ground state (32 atoms, 2 k-points, 2,022 empty bands, 150 eV screening cutoff): 63 s on 16 vCPUs (AMD EPYC).", "Our DFT code, DD-RSH-CAM single point (32 atoms, 12 k-points): 4.8 min on 16 vCPUs (Intel Xeon).", "Our DFT code, DD-RSH-CAM's screened stand-in single point with band energies (32 atoms, 12 k-points, bands at 7 k-points): 6.5 min on 16 vCPUs (AMD EPYC).", "Our DFT code, r²SCAN single point (32 atoms, 24 k-points): 13 s on 4 vCPUs (Intel Xeon 6975P-C).", "Our DFT code, HSE06 single point with band energies (32 atoms, 12 k-points, bands at 7 k-points): 5.2 min on 16 vCPUs (AMD EPYC).", "Our DFT code, r²SCAN single point with band energies (32 atoms, 60 k-points, bands at 4 k-points): 36 s on 4 vCPUs (AMD EPYC 9R45).", "Our DFT code, r²SCAN DFPT Γ-point phonons, permittivity and Born charges with their ground state (32 atoms, 24 k-points, further k-points of its own for the field's response): 2.4 min on 16 vCPUs (AMD EPYC).", "pydefect, finite-size charge corrections, 52 runs: 2 to 4 s each on 4 vCPUs, summing to 2.0 min.", "Its runs, timed or not, include those on the perfect crystal, and the semilocal search for the defect's structures."]}}